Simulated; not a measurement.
{"capacitor": "A film of wurtzite AlN (0001), 8 cation planes thick, at the polar bulk's lattice, between Pd(001) electrodes", "model": "It's a periodic stack at 0 K, which starts as one domain with abrupt, coherent interfaces, though the search may move their outermost anions. One slab of the electrode joins the film's top to the next image's bottom, which shorts the capacitor. The cell's area is 58.3 Å², each plane has 7 of the film's cations, and the electrodes are strained onto it. Unless a change is named, the film starts stoichiometric, in whole bilayers. Polarisation is counted from the flat, layered form's, so it points to the metal-polar face.", "method": "Plane-wave PAW DFT in VASP 6.6.1 at 520 eV, with 3 irreducible k-points, Gaussian smearing of 0.15 eV and no spin. For each face the learned potential PET-MAD proposed structures, from a basin-hopping search of the registry and the outermost atoms' places, at one orientation of the electrode. The whole stack's atoms and its third cell vector were then relaxed in r²SCAN+rVV10, with PET-MAD proposing the steps. Every other method is a single point on that structure. A barrier is the distance from the Fermi level to the film's band edge, extrapolated to its outermost cations along the straight line of the electrostatic potential at its middle's atoms, whose slope is the field. In a polar (001) fluorite that line is fitted with a tail from each face, which falls to 31% a plane, so its field is the one that the middle would have without the faces' distortions. r²SCAN+rVV10's edges are those of a crystal that repeats the film's middle, on a Γ-centred mesh and without spin–orbit coupling. Each other method's edges are those, moved by its difference from r²SCAN+rVV10 in the bulk. r²SCAN+rVV10, PBEsol, LDA and RPBE, whose gaps are too small, are each self-consistent in the whole stack, as is TASK, whose gap is wider. The values with HSE06's edges keep r²SCAN+rVV10's potential and Fermi level in the stack. The polarisation is the Berry phase of the crystal that repeats the middle, and the displacement field adds the electrons' response to the film's field, by PBEsol's optical permittivity. A layer's offset is null where it lacks a fifth or more of the bulk's anions. A contact is a pair within 1.2 times the sum of its covalent radii, and isn't a bond where anions lie between two metals.", "known_errors": "These ideal interfaces miss our marks against measured ones, which are rough, oxidised and full of defects. Our 52 barriers with HSE06's edges are a mean of 0.6 eV (28%) off, counting three that we couldn't calculate as wholly wrong, and their changes between electrodes 0.47 eV (94%), with 71% of signs right. In GaN the Fermi level always came out too near the valence band, by up to 1.2 eV. In our own tests, HSE06 in the whole stack differed from its edges alone by a mean of 0.15 eV, and by up to 0.7 (25%). An electrode twice as thick moved two stacks' barriers by up to 0.07 eV (3%), and Quantum ESPRESSO matched VASP's PBEsol barriers to a mean of 0.01 eV (under 1%). The barriers' changes on switching also miss our mark. Eight are a mean of 0.7 eV (130%) from measured ones, which is worse than guessing no change. SrRuO₃'s screening length on BaTiO₃ is 2.1 and 3.4 times two measured ones. An electrode twice as thick moved two stacks' changes by 0.05 eV (14 and 10%). Faces of nearly the same energy can have very different barriers, and the search can miss a lower one. Between HfO₂, Hf₀.₅Zr₀.₅O₂ and ZrO₂ on one electrode, beyond the usual shift between those films, 30% of the barriers differed by over 0.25 eV (14% of their mean), and the worst by 2.5 eV, which can reverse the change on switching. So such a difference may come from the face that was found, and not from the film or electrode.", "numerical_checks": "The relaxation took 5 DFT points, and left a largest force of 0.025 eV/Å. A single point with spin, repeated with a tighter tolerance as it hadn't settled, ended with moments of up to 0.10 µB, on Pd, and an energy 0.005 eV a cell lower. A finer k-mesh moves PBEsol's barriers by up to 0.049 eV (1.2% of its gap), and the voltage across the film from -0.448 to -0.441 V (by 1%). Spin moves r²SCAN+rVV10's barriers by up to 0.004 eV (0.1% of its gap), and the voltage across the film from -0.466 to -0.472 V (by 1%).", "the_film's_bulk": {"lattice": "stress-free", "atoms_in_its_cell": 4, "that_cell's_r²SCAN+rVV10_edges_A": [3.101, 3.101, 4.968], "angles_deg": [90.0, 90.0, 120.0], "gaps_eV": {"r²SCAN+rVV10": 4.93, "PBEsol": 4.22, "LDA": 4.32, "RPBE": 4.34, "TASK": 6.01, "HSE06": 5.67}, "the_polar_phase's_r²SCAN+rVV10_polarisation_across_the_film_uC_per_cm2": 135.2, "its_PBEsol_optical_permittivity": 4.7}, "the_electrodes": {"crystal": "fcc Pd", "face": "Pd(001)", "r²SCAN+rVV10_bulk_a_b_c_A": [3.899, 3.899, 3.899], "principal_strains_to_fit_the_film_percent": [-1.6, -2.6], "atomic_planes": 5, "atoms_in_its_first_plane": {"Pd": 8}}, "on_switching": {"about": "The downward state is the upward one inverted. Each polarity has its own lowest interfaces, so these include any change in their bonding or registry, which a real electrode may not follow. The effective screening length is ε₀ times the barrier's change over the displacement field's, and is negative where that bonding outweighs the imperfect screening.", "either_electrode": {"electron_barrier_with_the_polarisation_pointing_away_less_towards_it_eV": {"r²SCAN+rVV10": 0.47, "PBEsol": 0.45, "LDA": 0.46, "RPBE": 0.45, "TASK": 0.53, "the_methods_agree_in_sign": "yes", "PBEsol_on_a_finer_k-mesh": 0.44, "r²SCAN+rVV10_with_spin": 0.47}, "r²SCAN+rVV10_effective_screening_length_A": 0.016}}, "polarised_upwards": {"outcome": "It stays polar, with 99% of the bulk's polarisation across its middle.", "between_the_outermost_cation_planes_A": 17.43, "barriers_at_the_bottom_and_top_eV": {"HSE06's edges on r²SCAN+rVV10's line-up": {"for_electrons": [3.71, 3.25], "for_holes": [1.94, 2.41]}, "r²SCAN+rVV10": {"for_electrons": [3.62, 3.15], "for_holes": [1.29, 1.76]}, "PBEsol": {"for_electrons": [3.1, 2.65], "for_holes": [1.11, 1.55]}, "LDA": {"for_electrons": [3.21, 2.75], "for_holes": [1.09, 1.55]}, "RPBE": {"for_electrons": [3.17, 2.72], "for_holes": [1.15, 1.61]}, "TASK": {"for_electrons": [4.55, 4.01], "for_holes": [1.45, 1.98]}, "PBEsol_on_a_finer_k-mesh": {"for_electrons": [3.14, 2.7], "for_holes": [1.06, 1.51]}, "r²SCAN+rVV10_with_spin": {"for_electrons": [3.62, 3.15], "for_holes": [1.29, 1.76]}}, "upward_field_in_the_film_MV_per_cm": {"r²SCAN+rVV10": -2.7, "PBEsol": -2.6, "LDA": -2.6, "RPBE": -2.6, "TASK": -3.1}, "r²SCAN+rVV10_in_the_middle": {"upward_polarisation_of_its_structure_at_no_field_uC_per_cm2": 133.9, "upward_displacement_field_uC_per_cm2": 132.8, "strain_across_the_film_percent": -0.1}, "r²SCAN+rVV10_cation_planes_from_the_bottom": {"height_A": [0.0, 2.49, 4.97, 7.45, 9.93, 12.41, 14.89, 17.43], "cations'_offset_above_their_layer's_anions_A": [0.51, 0.58, 0.58, 0.58, 0.58, 0.58, 0.58, 0.63], "that_offset_in_the_bulk_A": [0.59, 0.59, 0.59, 0.59, 0.59, 0.59, 0.59, 0.59], "states_at_the_Fermi_level_per_eV_and_cation": [0.0082, 0.002, 0.00021, 2.8e-05, 6e-05, 0.00061, 0.0065, 0.011], "cations'_mean_Bader_charge_e": [2.39, 2.39, 2.4, 2.4, 2.4, 2.4, 2.39, 2.31]}, "r²SCAN+rVV10_interfaces": {"bottom": {"outermost_cations_to_the_electrode's_first_plane_A": 2.52, "that_plane's_buckling_A": 0.08, "outermost_non-metals'_heights_beyond_those_cations_A": {"N": [0.48, 0.48, 0.49, 0.49, 0.52, 0.55, 0.59]}, "contacts_from_the_film_to_the_electrode": [{"pair": "N–Pd", "per_nm2": 13.7, "shortest_and_mean_A": [2.05, 2.17]}, {"pair": "Al–Pd", "per_nm2": 20.6, "shortest_and_mean_A": [2.73, 2.93]}], "Bader_charge_of_the_electrode's_nearer_half_e_per_nm2": 1.64, "outermost_non-metals'_mean_Bader_charges_e": {"N": -1.99}, "search": "Of 192 structures relaxed on PET-MAD, no other was distinct and low enough to try in DFT."}, "top": {"outermost_cations_to_the_electrode's_first_plane_A": 2.14, "that_plane's_buckling_A": 0.02, "outermost_non-metals'_heights_beyond_those_cations_A": {"N": [-0.67, -0.66, -0.65, -0.63, -0.62, -0.61, -0.6]}, "contacts_from_the_film_to_the_electrode": [{"pair": "Al–Pd", "per_nm2": 34.3, "shortest_and_mean_A": [2.55, 2.75]}], "Bader_charge_of_the_electrode's_nearer_half_e_per_nm2": -6.33, "outermost_non-metals'_mean_Bader_charges_e": {"N": -2.34}, "search": "Of 192 structures relaxed on PET-MAD, no other was distinct and low enough to try in DFT."}}, "r²SCAN+rVV10_structure": {"formula": "N56Al56Pd40", "cell_A": [[0.0, 5.371, 0.0], [-10.852, 2.685, 0.0], [-4.552, 1.241, 30.236]], "only_these_atoms_are_printed": "those from 0.7 Å inside the outermost cations' planes to 3.7 Å outside", "atoms_x_y_z_A": "Pd -1.54 3.66 -2.58; Pd -9.73 6.34 -2.55; Pd -1.56 0.96 -2.53; Pd -9.68 3.65 -2.52; Pd -4.30 6.33 -2.51; Pd -4.21 3.65 -2.51; Pd -6.94 3.65 -2.51; Pd -7.04 6.34 -2.50; N -0.12 3.57 -0.59; N -3.25 3.57 -0.55; N -7.85 6.26 -0.52; N -6.35 3.57 -0.49; N -4.76 6.25 -0.49; N -9.44 3.56 -0.48; N -1.67 0.88 -0.48; Al -1.68 2.68 -0.03; Al -9.42 5.36 -0.01; Al -4.79 2.67 0.00; Al -0.13 5.34 0.00; Al -7.89 2.66 0.01; Al -6.32 5.35 0.01; Al -3.22 5.35 0.01; N -4.78 2.68 16.76; N -7.88 2.68 16.77; N -1.67 2.68 16.77; N -9.42 5.37 16.80; N -0.13 5.37 16.81; N -6.32 5.37 16.82; N -3.23 5.37 16.83; Al -6.33 3.55 17.38; Al -3.23 3.55 17.38; Al -0.13 3.57 17.41; Al -9.43 3.57 17.42; Al -7.87 6.27 17.46; Al -1.68 0.91 17.47; Al -4.78 6.29 17.49; Pd -3.39 2.16 19.56; Pd -3.38 4.87 19.56; Pd -6.11 2.15 19.56; Pd -6.11 4.85 19.56; Pd -8.83 4.87 19.57; Pd -0.67 4.88 19.57; Pd -8.81 7.55 19.58; Pd -0.68 2.19 19.58"}}, "run_times": ["r²SCAN+rVV10 relaxation of the film's bulk crystal in VASP (4 atoms): 126 s on 32 vCPUs (AMD EPYC).", "r²SCAN+rVV10, PBEsol, LDA, RPBE, TASK band edges of the film's bulk crystal in VASP (4 atoms): 22 s on 32 vCPUs (AMD EPYC).", "HSE06 band edges of the film's bulk crystal in VASP (4 atoms): 49 s on 32 vCPUs (AMD EPYC).", "r²SCAN+rVV10 Berry phases and PBEsol optical permittivity of the film's bulk crystal in VASP (4 atoms): 206 s on 32 vCPUs (Intel Xeon).", "r²SCAN+rVV10 relaxation of an electrode's bulk crystal in VASP (4 atoms): 240 s on 16 vCPUs (AMD EPYC).", "search for an interface's structure with the learned potential PET-MAD, 2 runs (96 atoms): 437 to 650 s each on 32 vCPUs (AMD EPYC).", "first relaxation of a capacitor with the learned potential PET-MAD (152 atoms): 20 s on 8 vCPUs (Intel Xeon).", "r²SCAN+rVV10 relaxation of a capacitor in VASP, with steps from PET-MAD (152 atoms): 2,779 s on 32 vCPUs (AMD EPYC).", "r²SCAN+rVV10 single point of a capacitor in VASP, with Bader charges by critic2 (152 atoms): 659 s on 32 vCPUs (Intel Xeon).", "PBEsol, LDA, RPBE single points of a capacitor in VASP (152 atoms): 608 s on 32 vCPUs (Intel Xeon).", "PBEsol single point of a capacitor in VASP (152 atoms): 1,016 s on 32 vCPUs (AMD EPYC).", "r²SCAN+rVV10 single point of a capacitor with spin in VASP (152 atoms): 1,263 s on 32 vCPUs (Intel Xeon).", "tighter r²SCAN+rVV10 single point of a capacitor with spin in VASP (152 atoms): 3,377 s on 32 vCPUs (Intel Xeon).", "TASK single point of a capacitor in VASP (152 atoms): 1,140 s on 32 vCPUs (AMD EPYC).", "r²SCAN+rVV10 band edges and Berry phase of a crystal that repeats the film's middle in VASP (4 atoms): 39 s on 32 vCPUs (Intel Xeon)."]}